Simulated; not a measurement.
{"formula": "Rh4AuIn5", "space_group": "P4/mmm", "property": "orbital make-up of the electronic states", "method": {"name": "r²SCAN, with Löwdin's projections of the states", "program": "our DFT code", "known_error": "In our tests on 61 crystals, our DFT code and VASP agreed within 0.05 eV on a centre and 1 point on a share nine times in ten, but another choice of orbitals often changes a share by 10 to 60% of itself, and typically moves a centre by 0.1 eV, or by 0.3 for an early metal's d and 0.7 for a metal's p."}, "notes": ["Our DFT code projects the states on free atoms' orbitals, made orthogonal by Löwdin's method, and our own script averages over energy, so counts and shares are approximate.", "A shell's centre is the mean energy of the middle 80% of its filled states, over all its element's atoms, and its marks are the means around their 10% and 90% points. Its count includes its share of the bonds, so a formally empty shell has one too.", "Energies are from the Fermi level, and states are counted down to −12 eV, or −17 for In 5s and In 5p. A shell may have gaps between its marks, so its centre is a mean and needn't be a level. Weight in a distant band can pull a mark far out, and the centre too.", "Densities of states are of both spins, and are converged to about 5%, except beside narrow peaks and in dips. Those at the Fermi level are averaged over about 0.1 eV, so beside a steep edge they take in its tail.", "The rest of the states lies in shells that aren't named, such as most elements' outer s, or in no orbital, as between the atoms. Most metals' empty p shells aren't projected on, so their neighbours' counts and shares take in part of that weight.", "These states are calculated without spin–orbit coupling, which would split Au 5d and In 5p."], "structure": {"cell": {"a": 3.154, "c": 17.194}, "sites": [["Rh", "2g", 0, 0, 0.2108], ["Rh", "2g", 0, 0, 0.4043], ["Au", "1a", 0, 0, 0], ["In", "1d", 0.5, 0.5, 0.5], ["In", "2h", 0.5, 0.5, 0.1144], ["In", "2h", 0.5, 0.5, 0.3075]], "relaxed_in": "r²SCAN", "starting_structure": "a calculated one from the Alexandria database"}, "values": {"filled_shells": {"Rh 4d": {"electrons_per_atom": 8.5, "centre_eV": -2.51, "lower_mark_eV": -4.5, "upper_mark_eV": -1.2}, "Au 5d": {"electrons_per_atom": 9.6, "centre_eV": -5.12, "lower_mark_eV": -6.5, "upper_mark_eV": -3.7}, "In 5s": {"electrons_per_atom": 1.0, "centre_eV": -6.98, "lower_mark_eV": -9.4, "upper_mark_eV": -3.6}, "In 5p": {"electrons_per_atom": 2.0, "centre_eV": -4.31, "lower_mark_eV": -8.0, "upper_mark_eV": -1.3}}, "states_at_the_fermi_level_per_eV_per_atom": 0.34, "mean_states_per_eV_per_atom_in_ranges_from_the_fermi_level": {"−1.5 to 0 eV": 0.48, "−0.3 to 0 eV": 0.34, "0 to 0.3 eV": 0.41, "0 to 1.5 eV": 0.39}, "shares_at_the_fermi_level_percent": {"Rh 4d": 56, "In 5p": 28, "In 5s": 6, "Au 5d": 2, "the rest": 8}, "states_at_the_fermi_level_per_eV_per_atom_of_its_element": {"Rh 4d": 0.48, "Au 5d": 0.074, "In 5s": 0.042, "In 5p": 0.19}}, "ground_state": {"method": "r²SCAN", "program": "our DFT code", "energy_above_hull_meV_per_atom": 39, "magnetic_order": "none"}, "notes_on_the_results": {"notes": ["Within 1.5 eV of the Fermi level the density of states, per eV and atom and averaged over about 0.1 eV, is highest (1.58) at the lower end of that range. Within 1.5 eV of the Fermi level it is lowest (0.24) at the upper end of that range."]}, "run_times": {"this_property": ["Our DFT code, r²SCAN single point with density of states (10 atoms, 363 k-points, 1,764-point k-mesh for the density of states): 17 s on 16 vCPUs (AMD EPYC)."]}}